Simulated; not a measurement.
{"formula": "CaLaMnSnO6", "space_group": "P1", "property": "orbital make-up of the electronic states", "method": {"name": "r²SCAN+U (U = 1.7 eV on Mn), with Löwdin's projections of the states", "program": "our DFT code", "known_error": "In our tests on eleven compounds of Cr to Ni, VASP's U, which acts on other orbitals than our DFT code's, gave the d states 1 to 9 points more of the valence edge, in one made the lowest empty state another band's, and moved the d states' centre up by up to 0.4 eV and the anion's p down by up to 0.6 in the five where those were compared, while another choice of orbitals often changes a share by 10 to 60% of itself."}, "notes": ["Our DFT code projects the states on free atoms' orbitals, made orthogonal by Löwdin's method, and our own script averages over energy, so counts and shares are approximate.", "A shell's centre is the mean energy of the middle 80% of its filled states, over all its element's atoms, and its marks are the means around their 10% and 90% points. Its count includes its share of the bonds, so a formally empty shell has one too.", "What a shell has below the lowest energy that is counted, as in the 2s bands of N, O and F, is left out, so its count can be short.", "Energies are from the valence-band top, and states are counted down to −12 eV, or −17 for Sn 5s. A shell may have gaps between its marks, so its centre is a mean and needn't be a level. Weight in a distant band can pull a mark far out, and the centre too.", "The U lowers the filled states of the shell that it acts on and raises the empty ones, so these figures depend on its size.", "The shares of the highest filled and the lowest empty state are means over any states that are degenerate with them. Those within 0.3 eV can differ, since a flatter band nearby can outweigh that state.", "The rest of the states lies in shells that aren't named, such as most elements' outer s, or in no orbital, as between the atoms. Most metals' empty p shells aren't projected on, so their neighbours' counts and shares take in part of that weight.", "The empty d shell of Ca is projected on for the shares, and not for the counts.", "The d shells of Ca and La are wide enough to take in part of the neighbours' states, so their weight in the filled states can be too high.", "The f shell of La is empty in the free atom, so its count is mixed in from other states, and its weight in the filled states depends much on the projection.", "These states are calculated without spin–orbit coupling, which would split Sn 5p.", "The remaining notes are on the crystal's structure and ground state.", "In our tests on oxides, the gap in r²SCAN with a U missed measured ones by 0.5 eV on average, and was about as often too wide as too narrow.", "r²SCAN+U can choose the wrong magnetic order, or give one to a crystal that really has none.", "With a U, an order of the d orbitals can distort a crystal far more than it really does."], "caution": "The crystal's structure or ground state is in some doubt; see the notes after the results.", "values": {"filled_shells": {"La 5d": {"electrons_per_atom": 1.2, "centre_eV": -3.69, "lower_mark_eV": -5.8, "upper_mark_eV": -2.1}, "La 4f": {"electrons_per_atom": 0.2, "centre_eV": -2.76, "lower_mark_eV": -5.1, "upper_mark_eV": -1.7}, "Mn 3d": {"electrons_per_atom": 4.9, "centre_eV": -3.95, "lower_mark_eV": -5.7, "upper_mark_eV": -1.3}, "Sn 5s": {"electrons_per_atom": 0.6, "centre_eV": -7.64, "lower_mark_eV": -8.0, "upper_mark_eV": -5.1}, "Sn 5p": {"electrons_per_atom": 0.9, "centre_eV": -5.0, "lower_mark_eV": -6.0, "upper_mark_eV": -2.8}, "O 2p": {"electrons_per_atom": 5.1, "centre_eV": -3.17, "lower_mark_eV": -5.7, "upper_mark_eV": -1.7}}, "shares_within_0.3_eV_of_the_valence_band_top_percent": {"O 2p": 57, "Mn 3d": 36, "Sn 5p": 1, "La 5d": 1, "the rest": 5}, "shares_within_0.3_eV_of_the_conduction_band_bottom_percent": {"Mn 3d": 51, "O 2p": 34, "Sn 5s": 4, "Sn 5p": 1, "La 5d": 1, "La 4f": 1, "Ca 3d": 1, "the rest": 8}, "shares_of_the_highest_filled_state_percent": {"O 2p": 60, "Mn 3d": 34, "La 5d": 1, "the rest": 4}, "shares_of_the_lowest_empty_state_percent": {"Mn 3d": 48, "O 2p": 33, "Sn 5s": 7, "La 5d": 1, "Ca 3d": 1, "La 4f": 1, "the rest": 8}, "other_spins_edge_below_the_valence_band_top_eV": 1.49, "other_spins_edge_above_the_conduction_band_bottom_eV": 1.53, "top_and_bottom_have_opposite_spins": false}, "structure": {"cell": {"a": 5.617, "b": 5.745, "c": 7.746, "alpha": 89.4, "beta": 89.52, "gamma": 86.14}, "sites": [["Ca", "1a", 0, 0, 0], ["Ca", "1a", 0.4891, 0.6028, 0.4982], ["La", "1a", 0.0069, 0.0951, 0.5012], ["La", "1a", 0.5189, 0.509, 0.0011], ["Mn", "1a", 0.0059, 0.5537, 0.2522], ["Mn", "1a", 0.5034, 0.0508, 0.7513], ["Sn", "1a", 0.0071, 0.5519, 0.7503], ["Sn", "1a", 0.5038, 0.0496, 0.2492], ["O", "1a", 0.0918, 0.5827, 0.0099], ["O", "1a", 0.2028, 0.8294, 0.7036], ["O", "1a", 0.2211, 0.8563, 0.2945], ["O", "1a", 0.2945, 0.3574, 0.2977], ["O", "1a", 0.314, 0.3401, 0.6999], ["O", "1a", 0.409, 0.0797, 0.9912], ["O", "1a", 0.589, 0.0175, 0.5094], ["O", "1a", 0.7061, 0.7706, 0.8011], ["O", "1a", 0.7149, 0.7445, 0.2088], ["O", "1a", 0.7893, 0.2393, 0.2022], ["O", "1a", 0.8164, 0.2696, 0.8008], ["O", "1a", 0.9098, 0.5251, 0.4929]], "relaxed_in": "r²SCAN+U (U = 1.7 eV on Mn)", "starting_structure": "a calculated one from the Alexandria database"}, "ground_state": {"method": "r²SCAN+U", "program": "our DFT code", "energy_above_hull_meV_per_atom": 40, "magnetic_order": "ferromagnetic", "kind_of_order_is_decided_in_this_method": false}, "notes_on_the_results": {"notes": ["The remaining notes are on the crystal's structure and ground state.", "The crystal's relaxation began in space group Pc with 20 atoms in the primitive cell, and didn't keep that symmetry.", "The magnetic order is undecided, since an order that lay near or below parallel spins in rougher runs has no final run on this structure.", "The gap depends on the magnetic order: on the k-points of the final runs in r²SCAN+U, an order with opposed spins at +1.9 meV per Mn has a gap about 0.6 eV wider than the given order's.", "The electrons with a U may settle in several states, and this is the lowest that a search found in this cell."]}, "run_times": {"this_property": ["Our DFT code, r²SCAN+U single point with density of states, 2 runs (40 atoms, 48 k-points, 7×7×7 k-mesh for the density of states, spin-polarised): 12 to 13 min each on 16 vCPUs (AMD EPYC).", "Of these, the runs added for the analysis of the shells (methods run: r²SCAN+U) used 3.6 vCPU-hours.", "Of these, the runs added for the analysis of the band edges (methods run: r²SCAN+U) used 3.3 vCPU-hours.", "A calculation may also rest on runs that weren't added for it."]}}